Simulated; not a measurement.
{"formula": "MgAuGa", "space_group": "P-62m", "property": "surface energy and work function", "of": {"face": "(1 1 -2 0)", "terminations": ["2 Ga, with 3 Au at 1.04 Å beneath it as cut", "Ga, with 2 Mg at 0.67 Å beneath it as cut"]}, "method": {"name": "r²SCAN on a slab", "program": "dft", "known_error": "In our r²SCAN tests, work functions were 0.2 eV too low on average and up to 0.7 (37 faces of 16 crystals), and five elements' mean surface energies within 21% of measurement; compounds' are untested."}, "notes": ["The surface stress is rough: in our test on one face of a metal, it went from 0.8 to 1.9 N/m with the mesh and the thickness.", "The cut breaks 23.1 Mg–Ga (3.00 to 3.04 Å), 11.6 Mg–Au (2.82 to 2.85 Å) and 9.2 Au–Ga (2.66 Å) bonds per nm², for the two new faces together.", "The slab's two sides differ, so its energy and stress are their means, and any pair of numbers is in the order of the terminations.", "The slab is bare and stoichiometric. A learned potential (PET-OMat) chose its cut and starting positions, from which r²SCAN relaxed it, with its middle held. A reconstruction may have been missed, and no other thickness was tried.", "The values leave out spin–orbit coupling."], "values": {"mean_surface_energy_J_per_m2": 1.09, "work_function_eV": [4.26, 3.83], "mean_tensile_surface_stress_averaged_over_directions_N_per_m": 0.6, "outer_atoms_move_out_from_slab_middle_A": [{"Ga": -0.11}, {"Ga": -0.07}]}, "structure": {"cell": {"a": 7.362, "c": 3.391}, "sites": [["Mg", "3f", 0.3824, 0, 0], ["Au", "1a", 0, 0, 0], ["Au", "2d", "1/3", "2/3", 0.5], ["Ga", "3g", 0.7177, 0, 0.5]], "relaxed_in": "r²SCAN", "starting_structure": "a measured one from the Crystallography Open Database", "slab": {"atoms": 27, "thickness_A": 11.0, "surface_cell": {"a": 3.39, "b": 12.75, "gamma": 90.0}}}, "ground_state": {"method": "r²SCAN", "program": "dft", "energy_above_hull_meV_per_atom": 0, "magnetic_order": "none"}, "notes_on_the_results": {"notes": ["Another cut of this face gives 1.09 J/m², as the mean of its two sides."]}, "run_times": {"this_property": ["The learned potential PET-OMat, first guess at the structure, which DFT may not use (9 atoms): 8 s on 4 vCPUs (AMD EPYC).", "The learned potential PET-OMat, screening and relaxations of candidate slabs, 3 runs (at most 112 atoms): from 40 s (1 face) to 7.1 min (10 faces) on 16 vCPUs, summing to 9.1 min.", "r²SCAN relaxation in a fixed cell, 5 runs (cell with vacuum): from 37 s (27 atoms, 33 k-points, 5 steps) to 4.5 min (90 atoms, 15 k-points, 5 steps) on 16 vCPUs (AMD EPYC), summing to 8.3 min.", "r²SCAN single point, 6 runs: from 44 s (27 atoms, 80 k-points, cell with vacuum) to 7.2 min (90 atoms, 28 k-points, cell with vacuum) on 16 vCPUs, summing to 14 min.", "r²SCAN single point, 3 runs (9 atoms): from 86 s (1,274 k-points) to 2.1 min (1,440 k-points) on 4 vCPUs, summing to 5.7 min.", "r²SCAN single point (18 atoms, 728 k-points): 7 s on one H100 GPU.", "Together these used 8.8 vCPU-hours and 7 s of an H100.", "These runs were for 5 cuts of its faces together."]}}